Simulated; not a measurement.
{"formula": "CaS", "space_group": "P6_3/mmc", "property": "effective masses", "method": {"name": "r²SCAN without spin–orbit coupling or phonons, as the bare bands' conductivity masses, averaged over each edge's carriers at 300 K", "program": "The DFT code and BoltzTraP2 26.3.1", "known_error": "In our tests against HSE06 with spin–orbit coupling, r²SCAN's mean masses were 8% off for the electrons of 12 semiconductors and 13% off for the holes of nine, which were mostly too light."}, "notes": ["A carrier's mass is the harmonic mean over directions.", "The distance to the next band is the least at one k-point, among the states within 0.1 eV of the edge.", "The remaining notes are on the crystal's structure and ground state.", "The gap in r²SCAN is typically 20 to 30% too narrow, by our tests."], "structure": {"cell": {"a": 3.959, "c": 6.896}, "sites": [["Ca", "2a", 0, 0, 0], ["S", "2c", "1/3", "2/3", 0.25]], "relaxed_in": "r²SCAN", "starting_structure": "a calculated one from the Alexandria database"}, "values": {"electron_mass_mₑ": 0.54, "electron_masses_by_direction_mₑ": {"in the ab plane": 0.47, "along c": 0.76}, "electron_density_of_states_mass_mₑ": 1.3, "effective_density_of_conduction_states_at_300_K_per_cm3": 3.9e+19, "conduction_bottom_at": "M", "distance_to_the_next_conduction_band_eV": 1.49, "hole_mass_mₑ": 0.81, "hole_masses_by_direction_mₑ": {"in the ab plane": 0.73, "along c": 1.0}, "hole_density_of_states_mass_mₑ": 1.2, "effective_density_of_valence_states_at_300_K_per_cm3": 3.5e+19, "valence_top_at": "Γ", "distance_to_the_next_valence_band_eV": 0.0}, "ground_state": {"method": "r²SCAN", "program": "dft", "energy_above_hull_meV_per_atom": 96, "magnetic_order": "none"}, "notes_on_the_results": {"notes": ["Two bands meet at the valence top, to within 5 meV.", "The remaining notes are on the crystal's structure and ground state.", "The crystal lies 96 meV per atom above another structure of this formula, a measured one (COD 9008606) in space group Fm-3m."]}, "run_times": {"this_property": ["r²SCAN single point with band energies, 6 runs (4 atoms, 144 k-points): from 4 s (bands at 20 k-points) to 10 s (bands at 320 k-points) on 4 vCPUs (AMD EPYC), summing to 39 s.", "BoltzTraP2, band interpolation and Boltzmann transport (4 atoms, 4 bands, 390 irreducible k-points): 36 s on 4 vCPUs (AMD EPYC).", "Together these used 5.0 vCPU-minutes."]}}